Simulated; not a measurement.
{"formula": "ZnP", "space_group": "Pbca", "property": "band gap", "method": {"name": "HSE06, without phonons or spin–orbit coupling, but for the values that name the coupling", "program": "dft", "known_error": "In our tests on 150 semiconductors to which it gave 1 to 4 eV, HSE06 missed the measured gap by 0.3 eV on average, and was up to about 1 eV too narrow in ionic ones."}, "notes": ["HSE06's band edges were sought on its k-mesh, at points where the ground state's bands lie at or near their edges, and where its own levels pointed to a narrower gap. So a place that symmetry doesn't fix is usually taken from those bands, and is only rough.", "Coordinates of k are in the reciprocal axes of the conventional cell."], "structure": {"cell": {"a": 5.404, "b": 6.97, "c": 7.292}, "sites": [["Zn", "8c", 0.0305, 0.1186, 0.1359], ["P", "8c", 0.1309, 0.5675, 0.9052]], "relaxed_in": "r²SCAN", "starting_structure": "a calculated one, made by putting other elements into a structure from the Materials Project or the Crystallography Open Database and relaxing it with the learned potential PET-OMat"}, "values": {"band_gap_eV": 1.42, "gap_type": "indirect", "valence_top_at": "near k = (0.44, 0.01, 0)", "conduction_bottom_at": "near k = (0, 0, 0.4)", "least_direct_gap_eV": 1.81, "least_direct_gap_at": "near k = (0.34, 0.2, 0.07)", "band_gap_with_spin_orbit_eV": 1.41}, "ground_state": {"method": "r²SCAN", "program": "dft", "energy_above_hull_meV_per_atom": 43, "band_gap_eV": 1.07, "magnetic_order": "none"}, "notes_on_the_results": {"notes": ["The gap with spin–orbit coupling is HSE06's, less the 0.01 eV that the coupling takes from the gap in r²SCAN on this structure."]}, "run_times": {"this_property": ["HSE06 single point with band energies (16 atoms, 54 k-points, bands at 9 k-points): 42 s on 16 vCPUs (AMD EPYC).", "r²SCAN+SOC single point with band energies (16 atoms, 48 k-points, with a search for the band edges over many further k-points): 13 s on 16 vCPUs (AMD EPYC).", "Together these used 15 vCPU-minutes.", "Of these, the runs added for a study of the band edges with spin–orbit coupling (methods run: r²SCAN+SOC) used 3.5 vCPU-minutes.", "A calculation may also rest on runs that weren't added for it."]}}